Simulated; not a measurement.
{"formula": "Zr2FeAu", "space_group": "P4/mmm", "property": "plasma frequency and Fermi velocity", "method": {"name": "r²SCAN", "program": "The DFT code and BoltzTraP2 26.3.1", "known_error": "In our tests on 28 metals, its plasma frequencies missed the measured ones by 13% in the median and were mostly too high, most of all in the magnets Fe and FeSn, at 1.7 and 2.6 times the measured."}, "notes": ["BoltzTraP2 interpolated the bands from 360 irreducible k-points. The sums over the Fermi surface are at 300 K, without spin–orbit coupling. The plasma frequency is Drude's, unscreened. All electrons are taken to have one mean free path λ, which isn't calculated. Correlations that make electrons heavier are left out.", "These are the figures of the magnetic order that is given, and can change much with that order.", "The remaining notes are on the crystal's structure and ground state.", "r²SCAN puts the magnetic metals Cr, Fe and Co too low in energy beside many of their compounds, so one that has been made can seem unstable, most of all where that element is among its competing phases.", "r²SCAN can give a metal moments that are too large, or that the real one lacks, and can choose the wrong order."], "values": {"plasma_frequency_eV": 4.26, "rms_fermi_velocity_1e5_m_per_s": 4.16, "resistivity_times_mean_free_path_1e-16_ohm_m2": 12.1, "lowest_plasma_frequency_eV": 2.89, "highest_plasma_frequency_eV": 4.81, "resistivity_times_mean_free_path_along_best_axis_1e-16_ohm_m2": 9.79, "resistivity_times_mean_free_path_along_worst_axis_1e-16_ohm_m2": 22.6}, "structure": {"cell": {"a": 3.289, "c": 6.801}, "sites": [["Zr", "2g", 0, 0, 0.2279], ["Fe", "1c", 0.5, 0.5, 0], ["Au", "1d", 0.5, 0.5, 0.5]], "relaxed_in": "r²SCAN", "starting_structure": "a calculated one from the Alexandria database"}, "ground_state": {"method": "r²SCAN", "program": "dft", "energy_above_hull_meV_per_atom": 74, "magnetic_order": "antiferromagnetic"}, "notes_on_the_results": {"notes": ["The plasma frequency is 4.81 eV in the ab plane and 2.89 along c, with a root mean square of 4.26. On their own k-mesh, these sums have 0.74 states per eV and atom at the Fermi level.", "The resistivity times λ is 9.79 × 10⁻¹⁶ Ω m² in the ab plane and 22.6 along c, with a harmonic mean of 12.1."]}, "run_times": {"this_property": ["r²SCAN single point with band energies, 5 runs (8 atoms, 676 k-points, spin-polarised): from 15 s (bands at 63 k-points) to 31 s (bands at 320 k-points) on 16 vCPUs (AMD EPYC), summing to 2.0 min.", "BoltzTraP2, band interpolation and Boltzmann transport, 3 runs (8 atoms, 14 bands): from 5 s (63 irreducible k-points) to 8 s (360 irreducible k-points) on 4 vCPUs (AMD EPYC), summing to 19 s.", "Together these used 34 vCPU-minutes."]}}